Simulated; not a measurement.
{"formula": "CoNi14Ru", "space_group": "Amm2", "property": "electric field gradients and quadrupole couplings", "method": {"name": "r²SCAN", "program": "our DFT code", "known_error": "In our tests on 74 crystals, none a known magnet or with a U, 83 quadrupole couplings lay typically 10% from the measured ones, but small ones can be far off, and in four salts with nearly degenerate d orbitals Fe's Mössbauer splittings were mostly 1.6 to 3 times too large."}, "notes": ["The gradients are for atoms at rest. Vzz is the tensor's principal value of largest size. A coupling is the size of eQVzz/h, for the isotope's tabulated quadrupole moment Q (Stone, IAEA, INDC(NDS)-0833, 2021). A site's number counts its element's sites in the structure's order.", "The gradients are those of the magnetic state, whose order, uneven filling of the orbitals or slight distortion can give a site a gradient or an asymmetry that the structure's symmetry forbids. Where it makes a site's atoms differ, the largest is given. An NQR line leaves out the hyperfine field of that order, which would split it.", "The remaining notes are on the crystal's structure and ground state.", "r²SCAN puts the magnetic metals Cr, Fe and Co too low in energy beside many of their compounds, so one that has been made can seem unstable, most of all where that element is among its competing phases.", "r²SCAN can give a metal moments that are too large, or that the real one lacks, and can choose the wrong order."], "caution": "Some of these results are doubtful; see the notes after them.", "structure": {"cell": {"a": 8.11, "b": 4.957, "c": 8.61}, "sites": [["Co", "2a", 0, 0, 0], ["Ni", "2b", 0.5, 0, 0.1684], ["Ni", "2b", 0.5, 0, 0.6694], ["Ni", "4c", 0.2489, 0, 0.836], ["Ni", "4c", 0.2531, 0, 0.3345], ["Ni", "4d", 0, 0.2485, 0.2491], ["Ni", "4e", 0.5, 0.2495, 0.9179], ["Ni", "8f", 0.2522, 0.2476, 0.0857], ["Ru", "2a", 0, 0, 0.4995]], "relaxed_in": "r²SCAN", "starting_structure": "a calculated one from the Alexandria database"}, "values": {"sites": {"Co": {"Vzz_1e21_V_per_m2": -1.95, "asymmetry": 0.68, "Vzz_axis": "along b (towards a neighbouring Ru)", "isotope": "59Co", "quadrupole_coupling_size_MHz": 19.8, "highest_NQR_line_MHz": 4.03}, "Ni1": {"Vzz_1e21_V_per_m2": -1.72, "asymmetry": 0.06, "isotope": "61Ni", "quadrupole_coupling_size_MHz": 6.73, "highest_NQR_line_MHz": 3.37}, "Ni2": {"Vzz_1e21_V_per_m2": -0.67, "asymmetry": 0.08, "isotope": "61Ni", "quadrupole_coupling_size_MHz": 2.63, "highest_NQR_line_MHz": 1.32}, "Ni3": {"Vzz_1e21_V_per_m2": 1.23, "asymmetry": 0.39, "isotope": "61Ni", "quadrupole_coupling_size_MHz": 4.82, "highest_NQR_line_MHz": 2.47}, "Ni4": {"Vzz_1e21_V_per_m2": 2.23, "asymmetry": 0.13, "isotope": "61Ni", "quadrupole_coupling_size_MHz": 8.75, "highest_NQR_line_MHz": 4.39}, "Ni5": {"Vzz_1e21_V_per_m2": 0.68, "asymmetry": 0.13, "isotope": "61Ni", "quadrupole_coupling_size_MHz": 2.65, "highest_NQR_line_MHz": 1.33}, "Ni6": {"Vzz_1e21_V_per_m2": 0.34, "asymmetry": 0.08, "isotope": "61Ni", "quadrupole_coupling_size_MHz": 1.33, "highest_NQR_line_MHz": 0.664}, "Ni7": {"Vzz_1e21_V_per_m2": -1.53, "asymmetry": 0.87, "isotope": "61Ni", "quadrupole_coupling_size_MHz": 6.0, "highest_NQR_line_MHz": 3.36}, "Ru": {"Vzz_1e21_V_per_m2": null}}}, "ground_state": {"method": "r²SCAN", "program": "our DFT code", "energy_above_hull_meV_per_atom": 48, "magnetic_order": "ferromagnetic"}, "notes_on_the_results": {"notes": ["In 10²¹ V/m², Vzz comes out as −0.48 (asymmetry 0.98) at Ru. That isn't given as a value, since it changes much with the k-points.", "By Löwdin's projections, Co's d orbitals hold 7.70 electrons, and dxy + dx²−y² − (dxz + dyz)/2 − dz² is 0.00, with z along the axis of Vzz. These counts move charge from anions to cations, so they compare only between sites with like neighbours, and to about 0.03 electron. A positive imbalance makes Vzz more positive, but uneven p orbitals, which aren't counted, often outweigh it.", "The gradient at Ni1, Ni2, Ni3, Ni4, Ni5, Ni6 and Ni7 is less sure than the known error says. In our repeats of gradients over 0.3 × 10²¹ V/m² that passed our other checks, our DFT code's and VASP's sizes differed by over a quarter at 17 of 48 sites of Ni and 12 of 44 of Ir, against 4% of all others.", "At Ni1, Ni2, Ni3, Ni4, Ni5, Ni6 and Ni7, a coarser mesh of k-points may change the gradient by up to a quarter, or by 0.04 × 10²¹ V/m² where it is small.", "Where the asymmetry is near 1, Vzz's sign and axis say little.", "The remaining notes are on the crystal's structure and ground state.", "The ground state leaves out spin–orbit coupling, which is strong on Ru, and can change or remove the moments, and with them the order and any gap."]}, "run_times": {"this_property": ["Our DFT code, r²SCAN single point with electric field gradients, 2 runs (16 atoms, spin-polarised): 2.8 min (480 k-points) and 8.3 min (1,080 k-points) on 16 vCPUs (Intel Xeon).", "Our DFT code, r²SCAN single point (16 atoms, 1,296 k-points, spin-polarised): 10 min on 16 vCPUs (Intel Xeon).", "Together these used 5.6 vCPU-hours."]}}